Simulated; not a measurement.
{"formula": "V6CrAl2", "space_group": "P-3m1", "property": "plasma frequency and Fermi velocity", "method": {"name": "r²SCAN", "program": "The DFT code and BoltzTraP2 26.3.1", "known_error": "In our tests on 28 metals, its plasma frequencies missed the measured ones by 13% in the median and were mostly too high, most of all in the magnets Fe and FeSn, at 1.7 and 2.6 times the measured."}, "notes": ["BoltzTraP2 interpolated the bands from 5521 irreducible k-points. The sums over the Fermi surface are at 300 K, without spin–orbit coupling, averaged over magnetic domains. The plasma frequency is Drude's, unscreened. All electrons are taken to have one mean free path λ, which isn't calculated. Correlations that make electrons heavier are left out.", "These are the figures of the magnetic order that is given, and can change much with that order.", "The remaining notes are on the crystal's structure and ground state.", "r²SCAN puts the magnetic metals Cr, Fe and Co too low in energy beside many of their compounds, so one that has been made can seem unstable, most of all where that element is among its competing phases.", "r²SCAN can give a metal moments that are too large, or that the real one lacks, and can choose the wrong order."], "caution": "The crystal's structure or ground state is in some doubt; see the notes after the results.", "structure": {"cell": {"a": 4.262, "c": 7.785}, "sites": [["V", "2c", 0, 0, 0.3138], ["V", "2d", "1/3", "2/3", 0.1027], ["V", "2d", "1/3", "2/3", 0.7793], ["Cr", "1a", 0, 0, 0], ["Al", "2d", "1/3", "2/3", 0.4383]], "relaxed_in": "r²SCAN", "starting_structure": "a calculated one from the Alexandria database"}, "values": {"plasma_frequency_eV": 1.9, "rms_fermi_velocity_1e5_m_per_s": 1.5, "resistivity_times_mean_free_path_1e-16_ohm_m2": 21.9, "lowest_plasma_frequency_eV": 1.65, "highest_plasma_frequency_eV": 2.02, "resistivity_times_mean_free_path_along_best_axis_1e-16_ohm_m2": 19.6, "resistivity_times_mean_free_path_along_worst_axis_1e-16_ohm_m2": 28.6}, "ground_state": {"method": "r²SCAN", "program": "dft", "energy_above_hull_meV_per_atom": 159, "magnetic_order": "antiferromagnetic"}, "notes_on_the_results": {"notes": ["The plasma frequency is 2.02 eV in the ab plane and 1.65 along c, with a root mean square of 1.90. On their own k-mesh, these sums have 0.83 states per eV and atom at the Fermi level.", "The resistivity times λ is 19.6 × 10⁻¹⁶ Ω m² in the ab plane and 28.6 along c, with a harmonic mean of 21.9.", "The remaining notes are on the crystal's structure and ground state.", "In its magnetic order, a distortion strains the crystal by up to 2.0% and shifts atoms by up to 0.07 Å, which is averaged out in the structure that is given."]}, "run_times": {"this_property": ["r²SCAN single point with band energies, 24 runs (18 atoms, 384 k-points, spin-polarised): from 41 s (bands at 85 k-points) to 2.2 min (bands at 320 k-points) on 16 vCPUs (AMD EPYC), summing to 29 min.", "BoltzTraP2, band interpolation and Boltzmann transport, 4 runs (18 atoms, 22 bands): from 6 s (85 irreducible k-points) to 25 s (1,938 irreducible k-points) on 4 vCPUs (AMD EPYC), summing to 45 s.", "BoltzTraP2, band interpolation and Boltzmann transport (18 atoms, 22 bands, 5,521 irreducible k-points): 76 s on 32 vCPUs (AMD EPYC).", "Together these used 8.4 vCPU-hours."]}}